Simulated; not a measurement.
{"formula": "La4N2Se2S", "space_group": "C2/m", "property": "large polarons", "method": {"name": "r²SCAN, by Fröhlich's model and Feynman's solution of it, from the band masses, the Born charges and the vibrations at Γ", "program": "dft", "known_error": "In our tests on six simple semiconductors and halides, the electrons' coupling lay within 20% of the value that follows from measurements in five (listed by Devreese, arXiv:cond-mat/0004497) and was half of it in CuCl (whose measured phonon we took from memory), and holes, edges of d or f bands and compounds of Pb, Bi or Po weren't tested."}, "notes": ["Spin–orbit coupling is left out. Where an edge is made of the levels of Se, other than s levels, it can change that carrier's mass severalfold, and the other values change with the mass.", "Masses are in electron masses, at the polar phonons' energy from each band edge, and α is the Fröhlich coupling. The model leaves out short-range forces, which can trap a carrier whatever its α.", "Here k is in the reciprocal vectors of the cell that is given.", "The remaining notes are on the crystal's structure and ground state.", "The gap in r²SCAN is typically 20 to 30% too narrow, by our tests."], "caution": "Some of these results are doubtful; see the notes after them.", "structure": {"cell": {"a": 15.572, "b": 4.08, "c": 7.435, "beta": 109.98}, "sites": [["La", "4i", 0.2131, 0, 0.1705], ["La", "4i", 0.4632, 0, 0.2432], ["N", "4i", 0.3277, 0, 0.0183], ["Se", "4i", 0.1275, 0, 0.5377], ["S", "2a", 0, 0, 0]], "relaxed_in": "r²SCAN", "starting_structure": "a calculated one from the Alexandria database"}, "values": {"electron_frohlich_coupling": null, "electron_polaron_binding_meV": null, "electron_polaron_mass_m_e": null, "hole_frohlich_coupling": 1.86, "hole_polaron_binding_meV": 69, "hole_polaron_mass_m_e": 1.1, "mean_longitudinal_polar_phonon_meV": 36}, "ground_state": {"method": "r²SCAN", "program": "dft", "energy_above_hull_meV_per_atom": 21, "magnetic_order": "none"}, "notes_on_the_results": {"notes": ["ε∞ is 6.80 and ε₀ is 22.1, and 1/ε∞ − 1/ε₀, as a mean over directions, is 0.101. The longitudinal polar modes that screen most lie between 15 and 71 meV. One mean stands for them only roughly.", "Electrons, at Γ: the conductivity mass is 0.87, and α uses ⟨√m⟩² = 1.2. Summed over the polar modes, α is 2.18, and with a mean phonon of 37 meV the length √(ħ/2mω) is 9.5 Å. The polaron is bound by 82.6 meV, and its mass is 1.5. With the band's anisotropy, the coupling is taken to add to the polaron's mass as α = 2.75 would in a round band. By direction and band, the masses run from about 0.45 to 6.8 or more, so one mass stands for them only roughly. None of these numbers for the electrons counts as a value, since in r²SCAN another valley at the zone-boundary point k = (1, 0, 0), or a flat stretch of the band, lies within 0.05 eV of their edge, and the model leaves that out.", "Holes, at Γ: the conductivity mass is 0.69, and α uses ⟨√m⟩² = 0.81. Summed over the polar modes, α is 1.86, and with a mean phonon of 36 meV the length √(ħ/2mω) is 11.4 Å. The polaron is bound by 69.1 meV, and its mass is 1.1. With the band's anisotropy, the coupling is taken to add to the polaron's mass as α = 2.25 would in a round band. By direction and band, the masses run from about 0.34 to 2.2 or more, so one mass stands for them only roughly.", "With so narrow a calculated gap, ε∞ and a light band's mass can be far off, and the polarons' values with them."]}, "run_times": {"this_property": ["r²SCAN DFPT Γ-point phonons, permittivity and Born charges with their ground state (9 atoms, 120 k-points, further k-points of its own for the field's response): 46 s on 16 vCPUs (AMD EPYC).", "r²SCAN single point with band energies (9 atoms, 48 k-points, bands at 105 k-points): 10 s on 16 vCPUs (AMD EPYC).", "r²SCAN single point with band energies, 3 runs (9 atoms, 48 k-points, bands at 5 k-points): 10 to 11 s each on 4 vCPUs (AMD EPYC), summing to 31 s.", "Together these used 17 vCPU-minutes."]}}